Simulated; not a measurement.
{"formula": "Ta3SiN4", "space_group": "Pm-3m", "property": "phonon-limited electrical resistivity", "method": {"name": "An attempt at harmonic phonons and their coupling to the electrons by linear response in r²SCAN, without spin–orbit coupling", "program": "dft", "known_error": "In our tests, several metals that have been made had an imaginary phonon in PBEsol, and of the 48 that didn't, three had one in r²SCAN."}, "structure": {"cell": {"a": 4.391}, "sites": [["Ta", "3c", 0, 0.5, 0.5], ["Si", "1a", 0, 0, 0], ["N", "1b", 0.5, 0.5, 0.5], ["N", "3d", 0.5, 0, 0]], "relaxed_in": "r²SCAN", "starting_structure": "an ordered model of a disordered alloy, made by putting other elements into a structure from the Materials Project or the Crystallography Open Database and relaxing it with the learned potential PET-OMat"}, "values": {"resistivity_300K_microohm_cm": null}, "ground_state": {"method": "r²SCAN", "program": "dft", "energy_above_hull_meV_per_atom": 782, "magnetic_order": "none"}, "notes_on_the_results": {"notes": ["No value is given. In r²SCAN it has an imaginary harmonic phonon, of 53.1i meV at Γ. The crystal may distort, or be held by its atoms' own motion, or the functional may be wrong. Over the three modes of that frequency, N has 90% of the atoms' mean square displacement and Si 10%. Of the mean square motion between N and its nearest neighbours (Ta and Si), 46% is along the bonds and the rest across them. The run stops at the first phonon past about 2.5i meV, so any that it hadn't reached may be more strongly imaginary. Spin–orbit coupling is left out, which may matter with Ta."]}, "run_times": {"this_property": ["r²SCAN single point, 2 runs (8 atoms): 4 s (108 k-points) and 7 s (11×11×11 k-mesh) on 4 vCPUs (AMD EPYC).", "r²SCAN relaxation (8 atoms, 500 k-points, 4 steps): 7 s on 4 vCPUs (AMD EPYC).", "r²SCAN DFPT electron–phonon coupling with its ground state, Boltzmann resistivity and Eliashberg equations, stopped early after an imaginary phonon (8 atoms, 9×9×9 k-mesh, 3×3×3 q-mesh): 2.1 min on 60 vCPUs (Intel Xeon).", "Together these used 2.1 vCPU-hours."]}}